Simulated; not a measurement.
{"formula": "Sc2ZrNbO", "space_group": "P4/mmm", "property": "relaxed structure and formation energy", "method": {"name": "r²SCAN", "program": "dft", "known_error": "On compounds other than oxides and halides in our tests, it missed measured formation enthalpies by 0.06 eV per atom and volumes by 1.6% on average. Its competing phases and elements may have used any of our builds. Put on one zero, their energies agreed within 0.13 meV per atom in nine of ten, but about one magnetic run in fifty ended in another state."}, "notes": ["A learned potential took the relaxation's first steps, and DFT finished it. No distortion of lower symmetry was looked for, except any that an order of spins or orbitals brings, so the crystal may be unstable against one.", "The hull is built from a list of measured and predicted phases of these elements, in the same method. Most of those were relaxed by a learned potential and then loosely by DFT, which in a few left the potential's cell as it was.", "In our tests the cohesive energies of 22 transition metals missed by 0.4 eV per atom on average, and a compound carries its elements' errors in proportion.", "The states at the Fermi level are averaged over about 0.1 eV.", "The formation energy is relative to hcp Sc (ferromagnetic in r²SCAN, unlike the real metal; the moments lower that metal by about 40 meV per Sc atom), ω-Zr (lower in r²SCAN than its usual form), bcc Nb and O₂ molecules.", "Our list of phases has no other structure of this formula, so none was compared."], "structure": {"cell": {"a": 4.345, "c": 4.623}, "sites": [["Sc", "2e", 0, 0.5, 0.5], ["Zr", "1a", 0, 0, 0], ["Nb", "1c", 0.5, 0.5, 0], ["O", "1b", 0, 0, 0.5]], "relaxed_in": "r²SCAN", "before_relaxation": {"source": "a calculated one from the Alexandria database", "space_group": "P4/mmm", "cell": {"a": 4.359, "c": 4.642}, "sites": [["Sc", "2e", 0, 0.5, 0.5], ["Zr", "1a", 0, 0, 0], ["Nb", "1c", 0.5, 0.5, 0], ["O", "1b", 0, 0, 0.5]]}}, "values": {"formation_energy_eV_per_atom": -1.198, "energy_above_hull_meV_per_atom": 92, "cohesive_energy_eV_per_atom": 5.8, "band_gap_eV": 0.0, "states_at_fermi_level_per_eV_per_atom": 0.63, "unenhanced_sommerfeld_coefficient_mJ_per_K2_per_mol_of_atoms": 1.48, "density_g_per_cm3": 5.52, "volume_Å3_per_atom": 17.46, "magnetic_order": "none", "dimensions_of_bonding": 3, "is_polar": false, "nearest_neighbours_Å": {"Sc–O": 2.17, "Zr–O": 2.31, "Zr–Nb": 3.07}, "neighbours": {"Sc": "2 O at 2.17 Å (180° apart), 4 Sc at 3.07 Å, 4 Zr at 3.17 Å and 4 Nb at 3.17 Å", "Zr": "2 O at 2.31 Å (180° apart), 4 Nb at 3.07 Å and 8 Sc at 3.17 Å", "Nb": "4 Zr at 3.07 Å and 8 Sc at 3.17 Å [cuboctahedron]", "O": "4 Sc at 2.17 Å and 2 Zr at 2.31 Å [OSc₄Zr₂ octahedron]"}, "lowest_mixture_of_other_formulas": [{"formula": "Sc2O3", "space_group": "Ia-3", "share_of_atoms": 0.333, "formation_energy_eV_per_atom": -3.857, "structure_is_from": "the Materials Project"}, {"formula": "Sc", "share_of_atoms": 0.242}, {"formula": "ScZr8", "space_group": "P6/mmm", "share_of_atoms": 0.225, "formation_energy_eV_per_atom": -0.02, "structure_is_by_analogy": true}, {"formula": "Nb", "share_of_atoms": 0.2}], "energy_above_that_mixture_meV_per_atom": 92}, "notes_on_the_results": {"notes": ["No lower state came from starting with parallel or opposed spins."]}, "run_times": {"relaxation_and_ground_state": ["The learned potential PET-MAD, first guess at the structure, which DFT may not use (5 atoms): 13 s on 4 vCPUs (AMD EPYC).", "r²SCAN single point, 14 runs: from 4 s (5 atoms, 392 k-points, light settings) to 20 s (10 atoms, 180 k-points, spin-polarised, light settings) on 4 vCPUs (AMD EPYC), summing to 2.3 min.", "r²SCAN relaxation, 2 runs (5 atoms): 12 s (432 k-points, 6 steps) and 15 s (1,008 k-points, 4 steps) on 4 vCPUs (AMD EPYC).", "r²SCAN single point with band energies (5 atoms, 490 k-points, bands at 234 k-points): 9 s on 4 vCPUs (AMD EPYC).", "Together these used 13 vCPU-minutes."]}}